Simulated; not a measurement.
{"formula": "Ba5Sr", "space_group": "Cmmm", "property": "Bader charges", "method": {"name": "r²SCAN, with Bader's analysis of the density", "program": "our DFT code", "known_error": "In our tests on over 100 crystals, our DFT code's and VASP's mean charges of an element differed by 0.01 e in the median, and by about 0.3 e at most, in perchlorates, where our DFT code's match a calculation with all the electrons."}, "notes": ["Sites are numbered by element in the order of the structure's list, and are given only where an element's atoms differ by 0.05 e or more.", "A Bader charge is not an oxidation state: in a salt it's usually smaller, and in an alloy it also counts how the atoms share the space.", "Our own script averages the atoms' charges, and gives any maximum of the density on a bond between two like atoms of a non-metal or metalloid to those atoms."], "caution": "Some of these results are doubtful; see the notes after them.", "values": {"mean_charges_e": null}, "structure": {"cell": {"a": 7.137, "b": 21.627, "c": 5.052}, "sites": [["Ba", "2a", 0, 0, 0], ["Ba", "4i", 0, 0.3337, 0], ["Ba", "4j", 0, 0.1607, 0.5], ["Sr", "2c", 0.5, 0, 0.5]], "relaxed_in": "r²SCAN", "starting_structure": "a calculated one from the Alexandria database"}, "ground_state": {"method": "r²SCAN", "program": "our DFT code", "energy_above_hull_meV_per_atom": 5, "magnetic_order": "ferromagnetic"}, "notes_on_the_results": {"notes": ["A run for this analysis departs from the ground state's: a moment differs by 0.34 μB. So one of the two isn't converged, or they are in different states. For that reason its figures, which follow, don't count as the crystal's values.", "Bader charges, in e, as each element's mean: Ba +0.09 and Sr −0.47.", "Where an element's atoms differ, their charges by site are: Ba1 +0.16, Ba2 +0.21 and Ba3 −0.05.", "The atoms' regions have mean volumes, in Å³, of: Ba 63.4 and Sr 72.9.", "The remaining notes are on the crystal's structure and ground state.", "The crystal's relaxation moved far from the starting structure.", "DFT often gives a metal weak moments that the real one lacks, so this one's may not be real."]}, "run_times": {"this_property": ["Our DFT code, r²SCAN single point with Bader charges, 2 runs (6 atoms, 240 k-points, spin-polarised): 1.8 to 2.2 min each on 16 vCPUs (Intel Xeon)."]}}